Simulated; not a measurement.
{"step": "Ta(NH3)F3* → TaF3* + NH3*", "face": "ε-TaN(10-11)", "about": "Part of a network of reactions for the thermal atomic layer deposition of TaN on itself. The slab was cut from the crystal at rev-vdW-DF2's lattice (a = 5.210, c = 2.913 Å), and is 9.2 Å thick, with its lowest 58% of atoms held and N outermost. In rev-vdW-DF2 it had the lowest surface energy of 12 endings with the film's own formula, of 4 low-index faces that aren't polar, each in its smallest cell. In rev-vdW-DF2's tests of this slab with Cl, CO and an adatom, a finer k-mesh than the energies' moved an energy of adsorption by up to 0.02 eV (0.7%), a wider cell (where the site was the same) by 0.006 eV (0.3%), and more held layers by 0.03 eV (1.1%), where the percentages are of those energies' mean size. Vibrations are taken on a rigid slab, so by the reduced mass the stretch of a bond to one of its N, other than H's, can be a quarter or more too low. The film is taken to be this form of the crystal, though it may grow in another, or be amorphous.", "method": "Plane-wave PAW DFT in our DFT code. rev-vdW-DF2 made the structures and vibrations, from starts that learned potentials proposed, and r²SCAN+rVV10, optB88-vdW and RPBE are single points on those structures. optB88-vdW is close kin to rev-vdW-DF2, so their agreement shows little, and RPBE has no dispersion, so it binds large fragments too weakly. A star marks what is adsorbed. Each fragment is alone in its cell on a clean face, where a film that grows is crowded and rough. Energies are electronic, with no zero-point energy unless they say so. The slab is Ta48N48, with its lowest 56 atoms held, in a cell of 1.12 nm² by 25 Å, with a dipole correction. Its k-mesh is 2×2 shifted for structures and 3×3 shifted for energies, which are extrapolated from a Gaussian smearing of 0.2 eV. Each energy had a search for lower electronic states. rev-vdW-DF2's also tested for a magnet, and the other methods have spin only where it found one. Wavenumbers are with the slab held still, so by the reduced mass the stretch of a bond to one of its atoms is too low, by up to about half where that atom is much the lighter. Reactants and products are each at their lowest found, and apart, from runs that aren't among those timed here. Atoms count as bonded within 1.22 times the sum of their covalent radii plus 0.1 Å, and hollows of different stacking aren't told apart.", "search": "The learned potential PET-MAD began 18 scans and 40 guesses with the bonds half made, and refined the lowest, which it also tried at 24 other places. Another learned potential climbed from 32 copies of the lowest tops. DFT tried 2 of the lowest paths, and a lower one may exist. Moves between sites and conformers are taken to be faster than the step. One calculator jumped between all these structures, which is the likely cause of any warning on its trajectory's energy.", "known_errors": ["Against 15 barriers of small molecules on Ru, Rh, Ir and NiAl, derived from measurements (three are those of functionals that match molecular beams, one of them RPBE), the mean absolute error was 0.41 eV (46% of the mean size) in rev-vdW-DF2, 0.50 (55%) in r²SCAN+rVV10, 0.35 (39%) in optB88-vdW and 0.16 (18%) in RPBE. On average rev-vdW-DF2 put the 7 from the gas 0.56 eV (77%) too low, the 5 splittings on the surface 0.29 eV (31%) too low and the 3 recombinations 0.28 eV (22%) too high. In rev-vdW-DF2, 29 differences between them of over 0.2 eV (0.87 on average) were 58% off, and 86% had the right sign. So rev-vdW-DF2 missed our pass mark (0.2 eV and 25%, with differences under 50% off and 85% right in sign). RPBE met it. Trends between faces are barely tested. No measured case had a halogen, a precursor or a large ligand, or was on Mo or a silicide.", "In all 26 whole reactions that were checked against tabulated enthalpies (of metal halides, carbonyls and RuO₄), all four methods put the way from the gaseous precursor to the film too far uphill, by a mean 1.6 to 1.9 eV a molecule (47% to 57% of the mean size). Their spread doesn't show this error, and how it's shared among the steps is unknown.", "A random 162 steps were searched again on PET-MAD alone, about three times as hard and from another seed. In rev-vdW-DF2 its top was over 0.1 eV lower (about 14% of a typical barrier) in 24, and that much higher in 11. Only 10 of the lower ones were converged saddles that lead to the products, and those were at most 0.5 eV lower.", "As a test of the program alone, VASP made r²SCAN+rVV10 single points on the same structures for 1099 steps of smaller fragments without spin. Its barriers differed from our DFT code's by a mean 0.004 eV (0.6% of their mean size), and by at most 0.03."], "outcome": "The top is a saddle that was converged on DFT's forces, with a negative curvature along its mode. DFT relaxations from its two sides gave the structures before and after it. Those could stop at 0.05 eV/Å, so either may be a shelf and no true minimum.", "top_above_the_reactants_eV": {"rev-vdW-DF2": 0.37, "r²SCAN+rVV10": 0.39, "optB88-vdW": 0.36, "RPBE": 0.39, "range": "0.03 eV, 8% of their mean size (0.03 eV without RPBE)"}, "reaction_energy_eV": {"rev-vdW-DF2": -0.63, "r²SCAN+rVV10": -0.67, "optB88-vdW": -0.64, "RPBE": -0.64, "range": "0.04 eV, 6% of their mean size (0.04 eV without RPBE)", "signs": "agree"}, "rates": {"about": "By transition-state theory, at kT/h over the highest in free energy of the top and the two sides, with no tunnelling, diffusion or count of equivalent paths. Where two fragments meet, a constant is per site, and is to be multiplied by both coverages. The adsorbate's atoms vibrate harmonically on a rigid slab, with imaginary modes and those under 50 cm⁻¹ raised to that, which understates the entropy of what is loosely bound.", "°C": [200, 300, 400], "forward": {"rev-vdW-DF2_zero_point_change_to_the_top_eV": -0.04, "rev-vdW-DF2_prefactor_over_the_top_at_300_°C_per_s": "6.6e+12", "log10_rate_constant_per_s": {"rev-vdW-DF2": [9.3, 10.0, 10.4], "r²SCAN+rVV10": [9.1, 9.8, 10.3], "optB88-vdW": [9.4, 10.0, 10.5], "RPBE": [9.1, 9.8, 10.3], "range": [0.3, 0.2, 0.2], "range_without_RPBE": [0.3, 0.2, 0.2]}}, "backward": {"rev-vdW-DF2_zero_point_change_to_the_top_eV": -0.03, "rev-vdW-DF2_prefactor_over_the_top_at_300_°C_per_s": "2.2e+12", "log10_rate_constant_per_s": {"rev-vdW-DF2": [2.0, 3.8, 5.1], "r²SCAN+rVV10": [1.3, 3.3, 4.6], "optB88-vdW": [2.0, 3.8, 5.1], "RPBE": [1.7, 3.6, 4.9], "range": [0.7, 0.5, 0.5], "range_without_RPBE": [0.7, 0.5, 0.5]}}}, "in_rev-vdW-DF2": {"apart": {"Ta(NH3)F3*": "Ta to 2 N and 4 Ta; F to 1 Ta (×2)", "TaF3*": "Ta to 2 N and 4 Ta; F to 1 Ta (×2)", "NH3*": "N to 1 Ta"}, "along_the_path": {"before": {"eV_against_the_top_on_the_structures_mesh": -0.37, "parting_Ta1–N5_Å": 2.3, "bonded": "Ta to 2 N and 4 Ta; F to 1 Ta (×2)"}, "top": {"eV_against_the_top_on_the_structures_mesh": 0.0, "parting_Ta1–N5_Å": 2.73, "bonded": "Ta to 2 N and 4 Ta; F to 1 Ta (×2); N to 1 Ta"}, "after": {"eV_against_the_top_on_the_structures_mesh": -0.33, "parting_Ta1–N5_Å": 3.32, "bonded": "Ta to 2 N and 4 Ta; F to 1 Ta (×2); N to 1 Ta"}}, "at_the_top": {"bonds_to_the_slab_Å": {"Ta1–N(s)": [1.97, 2.16], "Ta1–Ta(s)": [2.87, 3.02, 3.03, 3.43], "F2–Ta(s)": [2.23], "F4–Ta(s)": [2.09], "N5–Ta(s)": [2.75]}, "own_bonds_Å": {"Ta1–F2": 2.09, "Ta1–F3": 1.93, "Ta1–F4": 2.12, "Ta1–N5": 2.73, "N5–H6": 1.03, "N5–H7": 1.03, "N5–H8": 1.02}, "bader_charge_e": 0.06, "bader_charges_e": {"Ta1": 2.14, "F2": -0.74, "F3": -0.7, "F4": -0.72, "N5": -1.1, "H6": 0.38, "H7": 0.41, "H8": 0.39}, "work_function_eV": {"clean": 4.28, "with_it": 4.38}, "d_band_centre_of_the_bonded_atoms_when_clean_eV": 0.95, "largest_move_of_a_slab_atom_Å": 0.16, "wavenumbers_cm-1": "162i 82 104 108 135 157 178 181 197 214 223 295 353 398 422 488 532 585 1137 1579 1595 3283 3381 3442", "structure_Å": "Ta1 0.00 0.00 1.07; F2 0.26 2.06 1.31; F3 -0.54 -0.21 2.92; F4 2.05 0.22 1.53; N5 0.67 -2.51 1.91; H6 0.36 -3.48 1.73; H7 0.17 -2.20 2.75; H8 1.68 -2.53 2.11; Ta(s) -1.61 0.31 -1.28; Ta(s) 0.36 2.87 -0.76; Ta(s) 0.41 -2.33 -0.82; N(s) 0.48 0.82 -0.87; Ta(s) 2.58 0.18 -0.49; N(s) -1.18 -1.26 0.12"}}, "run_times": ["a search for a fragment's poses with the learned potential PET-MAD (104 atoms): 971 s on 16 vCPUs (Intel Xeon).", "a search for a step's saddles with the learned potential PET-MAD (104 atoms): 1,591 s on 16 vCPUs (AMD EPYC).", "rev-vdW-DF2 search for a saddle and its ends in our DFT code, with the learned potential PET-MAD choosing the steps (104 atoms): 2,607 s on 16 vCPUs (Intel Xeon).", "rev-vdW-DF2 relaxation of a slab in our DFT code (96 atoms): 72 s on 16 vCPUs (AMD EPYC).", "rev-vdW-DF2 single point on a slab in our DFT code, with a search for lower electronic states, 3 runs (96 to 104 atoms): 51 to 1,028 s each on 16 vCPUs (AMD EPYC, Intel Xeon).", "r²SCAN+rVV10 single point on a slab in our DFT code, with a search for lower electronic states, 2 runs (96 to 104 atoms): 514 to 756 s each on 16 vCPUs (Intel Xeon).", "optB88-vdW single point on a slab in our DFT code, with a search for lower electronic states, 2 runs (96 to 104 atoms): 78 to 175 s each on 16 vCPUs (AMD EPYC, Intel Xeon).", "RPBE single point on a slab in our DFT code, with a search for lower electronic states, 2 runs (96 to 104 atoms): 104 to 153 s each on 16 vCPUs (AMD EPYC, Intel Xeon).", "searches for saddles and their ends with a learned potential, and not DFT (104 atoms): 52 s on one shared H100.", "rev-vdW-DF2 force constants of an adsorbate by finite differences in our DFT code, 2 runs (104 atoms): 845 to 1,661 s each on 16 vCPUs (Intel Xeon)."]}